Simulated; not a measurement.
{"formula": "LiBa2Cu3O6", "space_group": "Fmmm", "property": "surface energy and band edges", "of": {"face": "(0 1 1)", "termination": "Ba, with 2 O at 0.58 Å beneath it as cut"}, "method": {"name": "r²SCAN on a slab", "program": "dft"}, "notes": ["The cut isn't flat, but goes round some atoms.", "The cut breaks 18.8 Ba–O (2.74 to 3.20 Å), 5.4 Cu–O (1.92 Å) and 2.7 Li–O (2.37 Å) bonds per nm², for the two new faces together.", "The slab is bare and stoichiometric. A learned potential (PET-OMat) chose its cut and starting positions, from which r²SCAN relaxed it, with its middle held.", "The remaining notes are on the crystal's structure and ground state.", "r²SCAN can choose the wrong magnetic order, or give one to a crystal that really has none."], "caution": "Some of these results are doubtful; see the notes after them.", "values": {"surface_energy_J_per_m2": null, "ionisation_energy_eV": null, "electron_affinity_eV": null}, "structure": {"cell": {"a": 8.256, "b": 11.451, "c": 13.998}, "sites": [["Li", "8i", 0, 0, 0.1662], ["Ba", "8f", 0.25, 0.25, 0.25], ["Ba", "8h", 0, 0.2696, 0], ["Cu", "8g", 0.1802, 0, 0], ["Cu", "16n", 0.1565, 0, 0.347], ["O", "16m", 0, 0.114, 0.3074], ["O", "32p", 0.1902, 0.1091, 0.0954]], "relaxed_in": "r²SCAN", "starting_structure": "a measured one from the Crystallography Open Database", "slab": {"atoms": 144, "thickness_A": 13.3, "surface_cell": {"a": 8.26, "b": 18.09, "gamma": 90.0}}}, "ground_state": {"method": "r²SCAN", "program": "dft", "energy_above_hull_meV_per_atom": 0, "magnetic_order": "antiferromagnetic"}, "notes_on_the_results": {"notes": ["Those differ slightly, which adds to the error of any difference between the runs, and can by itself fail a check.", "The slab, or the cell that it's set against, may not have kept the crystal's state of spins and orbitals, since the slab has under a quarter of that cell's gap. More than 3.5 Å below the face, neighbouring atoms move 0.5 Å against each other as the slab relaxes, so it may no longer be a piece of this crystal. So its figures are unreliable, and none is given as a value.", "The remaining notes are on the crystal's structure and ground state.", "Without a U, the gap in r²SCAN of a compound with moments on an open d shell can be several times too narrow."], "on_the_method": {"known_error": "None applies, since it gives no value."}}, "run_times": {"this_property": ["The learned potential PET-OMat, first guess at the structure, which DFT may not use (48 atoms): 9 s on 4 vCPUs (Intel Xeon).", "The learned potential PET-OMat, screening and relaxations of candidate slabs, 6 runs: from 9 s (at most 96 atoms) to 17 min (at most 200 atoms, 7 faces) on 16 vCPUs, summing to 34 min.", "r²SCAN relaxation in a fixed cell, 12 runs (spin-polarised, cell with vacuum): from 2.1 min (96 atoms, 6 k-points, 6 steps) to 22 min (144 atoms, 15 k-points, 12 steps) on 16 vCPUs, summing to 99 min.", "r²SCAN single point, 20 runs (spin-polarised): from 50 s (48 atoms, 60 k-points) to 30 min (96 atoms, 35 k-points, cell with vacuum) on 16 vCPUs (AMD EPYC), summing to 2.6 h.", "r²SCAN single point with band energies, 5 runs (spin-polarised): from 18 s (48 atoms, 16 k-points, bands at 1 k-point) to 21 min (144 atoms, 28 k-points, bands at 17 k-points, cell with vacuum) on 16 vCPUs (AMD EPYC), summing to 45 min.", "HSE06 single point with band energies (48 atoms, 16 k-points, bands at 3 k-points, spin-polarised): 1.9 min on 32 vCPUs (AMD EPYC).", "HSE06 single point, 4 runs (96 atoms, spin-polarised, cell with vacuum): from 13 min (4 k-points) to 26 min (6 k-points) on 16 vCPUs (AMD EPYC), summing to 74 min.", "r²SCAN relaxation in a fixed cell (144 atoms, 20 k-points, spin-polarised, cell with vacuum, 7 steps): 2.8 h on 32 vCPUs (Intel Xeon).", "r²SCAN single point (144 atoms, 35 k-points, spin-polarised, cell with vacuum): 4.5 h on 32 vCPUs (Intel Xeon).", "r²SCAN single point (96 atoms, 6 k-points, spin-polarised, cell with vacuum): 14 min on 16 vCPUs (AMD EPYC).", "r²SCAN single point with band energies (144 atoms, 35 k-points, bands at 14 k-points, spin-polarised, cell with vacuum): 5.1 h on 32 vCPUs (Intel Xeon).", "Together these used 511 vCPU-hours.", "These runs were for 6 cuts of its faces together."]}}